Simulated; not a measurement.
{"formula": "Na4Y3ScTe8", "space_group": "R-3m", "property": "electric field gradients and quadrupole couplings", "method": {"name": "r²SCAN+rVV10", "program": "dft", "known_error": "In our tests on 74 crystals, 83 quadrupole couplings of various elements lay typically 10% from the measured ones, and within 25% four times in five, though small ones can be far off."}, "notes": ["The gradients are for atoms at rest. Vzz is the tensor's principal value of largest size. A coupling is the size of eQVzz/h, for the isotope's tabulated quadrupole moment Q (Stone, IAEA, INDC(NDS)-0833, 2021). A site's number counts its element's sites in the structure's order.", "Spin–orbit coupling is left out, which can move the gradients at and beside Te. In our tests it moved some heavy elements' by next to nothing, and Bi's in Bi₂Se₃ by over half.", "The remaining notes are on the crystal's structure and ground state.", "The gap in r²SCAN+rVV10 is typically 20 to 30% too narrow, by our tests.", "With spin–orbit coupling a gap in r²SCAN+rVV10 is usually too narrow, so it needn't be nearer the real one than the gap without."], "structure": {"cell": {"a": 8.708, "c": 22.271}, "sites": [["Na", "3a", 0, 0, 0], ["Na", "9e", 0.5, 0, 0], ["Y", "9d", 0.5, 0, 0.5], ["Sc", "3b", 0, 0, 0.5], ["Te", "6c", 0, 0, 0.2458], ["Te", "18h", 0.1617, 0.8383, 0.5769]], "relaxed_in": "r²SCAN+rVV10", "starting_structure": "a calculated one from the Alexandria database"}, "values": {"sites": {"Na1": {"Vzz_1e21_V_per_m2": -0.05, "asymmetry": 0.0, "Vzz_axis": "along c", "isotope": "23Na", "quadrupole_coupling_size_MHz": 0.125, "highest_NQR_line_MHz": 0.063}, "Na2": {"Vzz_1e21_V_per_m2": -0.069, "asymmetry": 0.42, "Vzz_axis": "at 47° to its shortest bond (to Te)", "isotope": "23Na", "quadrupole_coupling_size_MHz": 0.174, "highest_NQR_line_MHz": 0.089}, "Y": {"Vzz_1e21_V_per_m2": 0.5, "asymmetry": 0.58}, "Sc": {"Vzz_1e21_V_per_m2": -0.32, "asymmetry": 0.0, "isotope": "45Sc", "quadrupole_coupling_size_MHz": 1.7, "highest_NQR_line_MHz": 0.364}, "Te1": {"Vzz_1e21_V_per_m2": 0.74, "asymmetry": 0.0}, "Te2": {"Vzz_1e21_V_per_m2": 5.65, "asymmetry": 0.08}}}, "ground_state": {"method": "r²SCAN+rVV10", "program": "dft", "energy_above_hull_meV_per_atom": 6, "magnetic_order": "none"}, "run_times": {"this_property": ["r²SCAN+rVV10 single point with electric field gradients (16 atoms, 108 k-points): 19 s on 16 vCPUs (Intel Xeon)."]}}